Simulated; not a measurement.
{"formula": "Cu2ZnSiSe4", "space_group": "I-42m", "property": "elastic stiffness", "method": {"name": "r²SCAN, from the stresses under strains of about 1% with the atoms relaxed, at 0 K", "program": "dft", "known_error": "In our tests of r²SCAN on semiconductors and insulators without moments, the bulk modulus was typically 6% from the measured one (167 crystals), and the shear modulus 4%, mostly too high (57)."}, "notes": ["The constants are the independent ones, in Voigt's notation, with x along a and y in the plane of a and b.", "The first three moduli are a polycrystal's, as Hill's means of Reuss's and Voigt's bounds, and they give the sound speeds and the Debye temperature. The hydrostatic bulk modulus is a single crystal's, in the limit of zero pressure. The minimum conductivity is Cahill's estimate of what vibrations alone would carry in the same solid fully disordered, at high temperature, and isn't the crystal's.", "An elastically stable crystal can still have unstable vibrations.", "The remaining notes are on the crystal's structure and ground state.", "r²SCAN puts Cu's and Ag's filled d levels too high, so such a compound's gap is typically 0.6 to 1.1 eV too narrow, and can close."], "values": {"bulk_modulus_GPa": 71.9, "shear_modulus_GPa": 31.4, "young_modulus_GPa": 82.3, "poisson_ratio": 0.31, "elastically_stable": true, "elastic_constants_GPa": {"C11": 98.8, "C12": 58.7, "C13": 58.6, "C33": 97.5, "C44": 43.0, "C66": 42.4}, "density_g_per_cm3": 5.27, "hydrostatic_bulk_modulus_GPa": 71.9, "bulk_modulus_bounds_GPa": [71.9, 71.9], "shear_modulus_bounds_GPa": [29.3, 33.6], "universal_anisotropy_index": 0.75, "bulk_over_shear_modulus": 2.29, "young_moduli_along_x_y_z_GPa": [54.9, 54.9, 53.9], "linear_compressibilities_along_x_y_z_per_TPa": [4.58, 4.58, 4.75], "longitudinal_sound_speed_km_per_s": 4.65, "transverse_sound_speed_km_per_s": 2.44, "mean_sound_speed_km_per_s": 2.73, "debye_temperature_K": 294, "minimum_lattice_thermal_conductivity_W_per_m_K": 0.69}, "measured": ["Measured on Cu2ZnSiSe4 (orthorhombic, Pmn21): density 5.22 g/cm³.", "Measured on Cu2ZnSiSe4 (orthorhombic, Pmn21): density 5.25 g/cm³ (calculated from lattice parameters).", "Measured on Cu2ZnSiSe4 (orthorhombic wurtz-stannite, Pmn21): density 5.22 g/cm³ (observed)."], "structure": {"cell": {"a": 5.521, "c": 11.083}, "sites": [["Cu", "4d", 0, 0.5, 0.25], ["Zn", "2a", 0, 0, 0], ["Si", "2b", 0, 0, 0.5], ["Se", "8i", 0.2367, 0.2367, 0.3748]], "relaxed_in": "r²SCAN", "starting_structure": "a calculated one from the Materials Project"}, "ground_state": {"method": "r²SCAN", "program": "dft", "energy_above_hull_meV_per_atom": 6, "magnetic_order": "none"}, "notes_on_the_results": {"notes": ["The remaining notes are on the crystal's structure and ground state.", "Another structure of this formula, one from the Materials Project in space group I-4, lies 6 meV per atom below the crystal."]}, "run_times": {"this_property": ["r²SCAN relaxation in a fixed cell for the elastic constants, 4 runs (8 atoms, 392 k-points): from 34 s to 45 s (both of those: 5 steps) on 16 vCPUs (AMD EPYC), summing to 2.6 min."]}}